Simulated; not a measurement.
{"material": "rutile TiO₂ with 1 La for Ti and 1 F for O in 8 formula units, in the lowest arrangement found, stress-free", "wanted": "its permittivity, soft modes and gap, as a capacitor's dielectric", "series": ["rutile TiO₂ with 1 M for Ti and 1 F for O in 8 formula units, in the lowest arrangement found, stress-free: M changes", "rutile TiO₂ with 1 La for Ti in 8 formula units, made neutral, in the lowest arrangement found, stress-free: what makes it neutral changes", "rutile TiO₂ with n times 1 La for Ti and 1 F for O, in the lowest arrangement found, stress-free: the share changes"], "method": "Plane-wave PAW DFT in VASP 6.6.1 (a patched build, r10), at 0 K and without spin, in a neutral periodic cell, Ti₇LaO₁₅F. It has a cutoff of 600 eV, mostly the GW potentials, a correction for Pulay stress, and 16 k-points, moved a quarter of a step off Γ. The learned potential PET-MAD relaxed all 5 distinct arrangements of the added and missing atoms. It then searched for distortions from 184 shaken starts, and PBEsol relaxed its lowest 2 minima and went on from the lowest. The arrangements had two searches, of which the second and longer favoured symmetric ones, and replaced the first only if PBEsol put it 3 meV per formula unit lower. Each functional relaxed the atoms and the lattice itself, and went on downhill wherever a vibration at Γ was unstable, alone or with a strain, whose stiffness was taken from the learned potential. So only distortions with this cell's period were tried. Force constants are by central differences: along all 69 directions in PBEsol, and along the soft and polar ones (15 in r²SCAN+rVV10 and 13 in the LDA) in the others, with PBEsol's between the rest. Optical permittivities and Born charges are by perturbation theory, which VASP doesn't have for meta-GGAs. So each permittivity that is labelled r²SCAN+rVV10 has that functional's structure and forces, but PBEsol's optical part and Born charges on that structure. For fields of 1 MV/cm, the atoms are relaxed at fixed strain under the field's forces on their zero-field Born charges, with the symmetry that the field leaves. Gaps are on a finer mesh through Γ. A hybrid's is for the r²SCAN+rVV10 structure, as PBEsol's gap there plus the hybrid's change from it on a coarse mesh. The dielectric-dependent hybrid is PBE0 with its share of exact exchange set to 1 over PBEsol's mean optical permittivity there.", "definitions": "Permittivities are relative and at fixed strain, for one domain with classical ions at 0 K, and have no part from moving walls, hopping defects or carriers. a, b and c are the conventional axes of the ideal rutile structure, as this cell deforms them. Where it shears them, values along a, b and c are along the three perpendicular directions that lie nearest to them. A mean is a third of the trace. A numerical range is for every force constant being 0.1 eV/Å² stiffer or softer, and a permittivity is given as over a value where a direction that carries a dipole is too flat to resolve. The permittivity between two fields is the change in electric displacement over the change in field, each applied to the relaxed cell. An axis's soft mode is the lowest transverse vibration that gives at least a tenth of the ions' permittivity along it, or else the one that gives most. Where several give about a tenth, a slight change in the forces can change which that is. A negative frequency is an imaginary one. A polar distortion is one that allows a polarisation which the ions on their ideal sites wouldn't, and may be only a dopant's off-centring. Shifts are from the nearest ideal sites, less the anions' mean shift. Their polarisation has no part from the electrons, and includes that of the atoms that move around a dopant or vacancy, which isn't ferroelectricity. Space groups hold within 0.012 Å, and coordinations are Hoppe's effective ones. A cell's framework is the bonds of the cations on Ti's sites, up to 1.3 times each one's mean length. The cell counts as its phase while it keeps most of the ideal framework's bonds, gains few others, and keeps roughly its shape, so it may be tilted, distorted, or rebuilt around a dopant.", "known_errors": ["Against measurements, where the first method is judged by marks that were set beforehand. In these checks alone, a cell with any polar distortion counts as having a 1/ε of 0, since none of the measured crystals is ferroelectric.", "1/ε of rutile, anatase, SnO₂ and GeO₂ at room temperature, in r²SCAN+rVV10, PBEsol and the LDA: 7 values are off by a mean 27%, 31% and 21%, or with signs −23%, −31% and −19% (mark 20%). That misses.", "1/ε of rutile, titanates and BaZrO₃ under 50 K, in r²SCAN+rVV10, PBEsol and the LDA: 6 values are off by a mean 32%, 49% and 31%, or with signs −27%, −49% and −2.7% (mark 20%). That misses.", "1/ε between undoped oxides or their axes, in r²SCAN+rVV10, PBEsol and the LDA: 20 changes are off by 23%, 24% and 26% of their mean size (mark 50%); the sign is right in 20, 20 and 20 of 20 (mark 80%). That passes. Scored again afterwards, with each polar cell's own permittivity: 20 changes are off by 24%, 26% and 26% of their mean size; the sign is right in 20, 19 and 20 of 20.", "1/ε with doping or alloying, in rutile, perovskites and MgO, where Al in rutile has only a sign, in r²SCAN+rVV10, PBEsol and the LDA: 7 changes are off by 132%, 122% and 136% of their mean size (mark 50%); the sign is right in 8, 5 and 7 of 10 (mark 80%). That misses. Scored again afterwards, with each polar cell's own permittivity: 7 changes are off by 62%, 72% and 63% of their mean size; the sign is right in 8, 6 and 7 of 10.", "SrTiO₃'s permittivity between ±1 MV/cm at room temperature, from a fit that is probably extrapolated, and which of two directions in rutile a field lowers more, in r²SCAN+rVV10, PBEsol and the LDA: 1 value is off by 39%, 54% and 17%, or with signs 39%, 54% and 17% (mark 30%); the sign is right in 1, 1 and 1 of 1 (mark 100%). That misses.", "Undoped oxides' soft modes at room temperature, in r²SCAN+rVV10, PBEsol and the LDA: 11 values are off by a mean 17%, 27% and 15%, or with signs −14%, −27% and −9% (mark 15%). That misses.", "Undoped oxides' lattice constants at room temperature, in r²SCAN+rVV10, PBEsol and the LDA: 12 values are off by a mean 0.2%, 0.3% and 1.2%, or with signs −0.2%, −0.3% and −1.2% (mark 0.5%). That passes.", "Undoped oxides' optical permittivity, which for the first method is PBEsol's on its structure, in r²SCAN+rVV10, PBEsol and the LDA: 7 values are off by a mean 15%, 16% and 15%, or with signs 15%, 16% and 15% (mark 10%). That misses.", "Undoped oxides' gaps, mostly optical ones, in HSE06, the dielectric-dependent hybrid, r²SCAN+rVV10, PBEsol and the LDA: 18 values are off by a mean 8%, 6%, 29%, 42% and 40%, or with signs −2.6%, 3.0%, −29%, −42% and −40% (mark 10%); 11 changes are off by 38%, 20%, 38%, 48% and 43% of their mean size (mark 50%); the sign is right in 10, 11, 10, 9 and 10 of 11 (mark 80%). That passes.", "Undoped rutile TiO₂ is much too soft here. Its permittivity in r²SCAN+rVV10 is about 270 along a and 440 along c, against a measured 90 and 167 at room temperature, and 115 and 251 at 4 K (Samara and Peercy). So it probably turns polar too readily with strain or dopants. In PBEsol even the stress-free crystal distorts, by its vibration at (½, ½, ¼), which the real one doesn't.", "A ferroelectric cell's permittivity is that of one frozen domain. So a dopant or strain that makes it more polar can lower it here, and yet raise it at room temperature, by bringing the Curie point nearer. No such permittivity has a check against measurements.", "A finer k-mesh moved a soft mode's force constant by up to 0.1 eV/Å² in rutile, anatase and SrTiO₃, which is about 3% of a permittivity of 100, and 30% of one of 1,000. Equivalent axes can differ by as much. Four cases were repeated whole on finer meshes, which moved their gaps by under 1%.", "In the first 63 repeats in Quantum ESPRESSO, with other potentials, PBEsol's 1/ε differed by a median 3%. Soft crystals differed more: KTaO₃'s permittivity was about 330 here and 2,500 there, and BaO's 109 and 75.", "A doped cell is one arrangement, and not an average over them. So the arrangement, and the cell's shape, can decide the sign of a change, and of a trend with the share.", "The learned potential slightly favours polar forms. Of the first 135 cells that were searched again from another seed, two ended lower, by 1 and 4 meV per formula unit. "], "doubts": ["Some of these results are doubtful; see the notes after them."], "static_permittivity_along_a_b_c": {"r²SCAN+rVV10": [33.1, 32.2, 51.9], "PBEsol": [34.0, 33.3, 48.3], "LDA": [29.7, 29.2, 43.5]}, "mean_static_permittivity": {"r²SCAN+rVV10": 39.1, "PBEsol": 38.5, "LDA": 34.1}, "principal_static_permittivities": {"r²SCAN+rVV10": [14.3, 50.7, 52.1], "PBEsol": [14.4, 48.2, 52.9], "LDA": [14.0, 43.5, 45.0]}, "optical_permittivity_along_a_b_c": {"PBEsol on the r²SCAN+rVV10 structure": [5.46, 5.48, 6.3], "PBEsol": [5.4, 5.43, 6.25], "LDA": [5.5, 5.54, 6.35]}, "along c (the most polarisable axis in PBEsol)": {"static_permittivity's_numerical_range": {"r²SCAN+rVV10": [50.5, 53.4], "PBEsol": [47.3, 49.4], "LDA": [42.7, 44.3]}, "permittivity_between_fields_of_±1_MV_per_cm": {"r²SCAN+rVV10": 51.8, "PBEsol": 48.3, "LDA": 43.5}, "polarisation_gained_in_each_field_uC_per_cm2": {"r²SCAN+rVV10": [4.41, 4.6], "PBEsol": [4.15, 4.23], "LDA": [3.74, 3.79]}, "energy_stored_in_each_field_J_per_cm3": {"r²SCAN+rVV10": [2.19, 2.3], "PBEsol": [2.07, 2.12], "LDA": [1.86, 1.89]}}, "soft_mode_along_a_b_c_per_cm": {"r²SCAN+rVV10": [228, 223, 114], "PBEsol": [211, 211, 205], "LDA": [226, 223, 123]}, "its_share_of_the_ions'_permittivity": {"r²SCAN+rVV10": [0.22, 0.26, 0.21], "PBEsol": [0.19, 0.22, 0.14], "LDA": [0.14, 0.19, 0.13]}, "the_cell's_lowest_and_highest_optical_vibration_per_cm": {"PBEsol": [79, 816]}, "gap_eV": {"r²SCAN+rVV10": 3.04, "PBEsol": 2.69, "LDA": 2.67, "HSE06": 4.27, "dielectric-dependent hybrid": 4.29}, "dielectric-dependent_hybrid's_share_of_exact_exchange": 0.174, "space_group": {"r²SCAN+rVV10": "P1, with a polar distortion", "PBEsol": "P1, with a polar distortion", "LDA": "P1, with a polar distortion"}, "a_b_c_A": {"r²SCAN+rVV10": [4.949, 4.931, 2.983], "PBEsol": [4.99, 4.961, 2.96], "LDA": [4.921, 4.89, 2.946]}, "angles_deg": {"r²SCAN+rVV10": [90.1, 90.2, 80.8], "PBEsol": [90.2, 90.2, 80.0], "LDA": [90.2, 90.3, 80.6]}, "volume_per_formula_unit_A3": {"r²SCAN+rVV10": 35.93, "PBEsol": 36.08, "LDA": 34.97}, "mean_polar_shift_of_Ti_along_a_b_c_A": {"r²SCAN+rVV10": [-0.036, -0.037, 0.001], "PBEsol": [-0.039, -0.039, 0.001], "LDA": [-0.038, -0.036, 0.003]}, "polarisation_of_the_ions'_shifts_by_formal_charges_uC_per_cm2": {"r²SCAN+rVV10": 4.3, "PBEsol": 4.6, "LDA": 4.8}, "what_explains_them_in_r²SCAN+rVV10": {"by_element": {"Ti": {"mean_bond_A": 1.92, "shortest_bond_A": 1.775, "coordination": 5.3, "largest_shift_A": 0.58, "mean_PBEsol_born_charge_along_a_b_c_e": [5.17, 5.18, 6.29]}, "La": {"mean_bond_A": 2.363, "shortest_bond_A": 2.289, "coordination": 5.7, "largest_shift_A": 0.5, "mean_PBEsol_born_charge_along_a_b_c_e": [4.13, 4.32, 5.03]}, "O": {"largest_shift_A": 0.51, "mean_PBEsol_born_charge_along_a_b_c_e": [-2.6, -2.61, -3.12]}, "F": {"largest_shift_A": 0.32, "mean_PBEsol_born_charge_along_a_b_c_e": [-1.25, -1.32, -2.23]}}, "framework's_bonds": {"ideal": 48, "lost": 3, "new": 1}, "valence_edge": {"over_the_mean_potential_at_the_oxygen_cores_eV": 122.36, "elements'_shares": {"O": 0.96}}, "conduction_edge": {"over_the_mean_potential_at_the_oxygen_cores_eV": 125.4, "elements'_shares": {"Ti": 0.93, "O": 0.06}}}, "changes": {"from": "rutile TiO₂, stress-free", "1000 over the mean static permittivity": {"r²SCAN+rVV10": 22.5, "PBEsol": 23.9, "LDA": 25.2, "methods_agree_on_the_sign": "yes"}, "the permittivity between fields of ±1 MV/cm along the most polarisable axis": {"r²SCAN+rVV10": -252.2, "PBEsol": -366.7, "LDA": -228.5, "methods_agree_on_the_sign": "yes"}, "the gap, in eV": {"r²SCAN+rVV10": 0.83, "PBEsol": 0.82, "LDA": 0.83, "HSE06": 0.87, "dielectric-dependent hybrid": 1.29, "methods_agree_on_the_sign": "yes"}}, "r²SCAN+rVV10_structure": {"cell_A": [[5.329, 5.31, -0.013], [4.537, -4.52, -0.003], [-4.923, -0.388, -5.959]], "fractional_positions": {"Ti": "0.3625 0.8904 0.7713; 0.1205 0.6251 0.2477; 0.9037 0.3611 0.7266; 0.6367 0.1241 0.2520; 0.9121 0.9826 0.9756; 0.8209 0.7521 0.5016; 0.4420 0.5066 0.0252", "La": "0.3100 0.2774 0.4978", "O": "0.3919 0.2000 0.7985; 0.3754 0.6121 0.8154; 0.0633 0.7628 0.5058; 0.3805 0.7096 0.4939; 0.0536 0.3026 0.1838; 0.0857 0.8971 0.1994; 0.1924 0.4976 0.0140; 0.8723 0.0585 0.7383; 0.8812 0.6761 0.7377; 0.6163 0.2509 0.5036; 0.9486 0.2472 0.5033; 0.6485 0.4406 0.2640; 0.3570 0.0296 0.0347; 0.6744 0.9813 0.9822; 0.6350 0.8192 0.2631", "F": "0.8153 0.4956 0.9647"}}, "notes_on_the_results": {"doubts": ["The rutile cell is partly rebuilt, since its framework has 1 bond that the ideal phase lacks.", "In r²SCAN+rVV10, PBEsol and the LDA the cell is polar, so its permittivity may be a frozen ferroelectric's, and far from that at room temperature."]}, "run_times": ["a search with the learned potential PET-MAD, 3 runs (24 atoms): 73 to 151 s each on 16 vCPUs (AMD EPYC, Intel Xeon).", "a search with the learned potential PET-MAD, 3 runs (24 atoms): 138 to 224 s each on 32 vCPUs (AMD EPYC, Intel Xeon).", "PBEsol relaxation in VASP, 13 runs (24 atoms): 96 to 489 s each on 16 vCPUs (AMD EPYC, Intel Xeon).", "PBEsol forces on displaced atoms in VASP, 18 runs (24 atoms): 686 to 1,675 s each on 16 vCPUs (AMD EPYC, Intel Xeon).", "r²SCAN+rVV10 relaxation in VASP, 3 runs (24 atoms): 438 to 1,556 s each on 16 vCPUs (AMD EPYC, Intel Xeon).", "PBEsol permittivity and Born charges by perturbation theory in VASP, 3 runs (24 atoms): 991 to 1,533 s each on 16 vCPUs (AMD EPYC).", "r²SCAN+rVV10 forces on displaced atoms in VASP, 13 runs (24 atoms): 761 to 1,597 s each on 16 vCPUs (AMD EPYC, Intel Xeon).", "r²SCAN+rVV10 relaxation under constant forces in VASP, 2 runs (24 atoms): 1,649 to 2,116 s each on 16 vCPUs (AMD EPYC).", "r²SCAN+rVV10 levels on a fine mesh in VASP (24 atoms): 735 s on 16 vCPUs (AMD EPYC).", "PBEsol relaxation under constant forces in VASP, 2 runs (24 atoms): 260 to 283 s each on 16 vCPUs (Intel Xeon).", "PBEsol levels on a fine mesh in VASP, 4 runs (24 atoms): 213 to 371 s each on 16 vCPUs (AMD EPYC, Intel Xeon).", "LDA relaxation in VASP, 3 runs (24 atoms): 132 to 357 s each on 16 vCPUs (AMD EPYC, Intel Xeon).", "LDA forces on displaced atoms in VASP, 9 runs (24 atoms): 146 to 719 s each on 16 vCPUs (AMD EPYC, Intel Xeon).", "LDA permittivity and Born charges by perturbation theory in VASP (24 atoms): 1,652 s on 16 vCPUs (Intel Xeon).", "LDA relaxation under constant forces in VASP, 2 runs (24 atoms): 255 to 312 s each on 16 vCPUs (AMD EPYC).", "LDA levels on a fine mesh in VASP (24 atoms): 241 s on 16 vCPUs (AMD EPYC).", "HSE06 single point in VASP, 3 runs (24 atoms): 645 to 758 s each on 32 vCPUs (AMD EPYC, Intel Xeon).", "dielectric-dependent hybrid single point in VASP (24 atoms): 499 s on 32 vCPUs (Intel Xeon)."]}